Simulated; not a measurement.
{"formula": "IrO2", "space_group": "P4_2/mnm", "property": "optical response and colour of a metal", "method": {"name": "r²SCAN", "program": "dft", "known_error": "In our tests on 21 metals, its reflectance near 633 nm missed the measured one by 4 percentage points in the median, but by 19 to 28 in copper, TiN and AuAl₂, and in an earlier test by 38 in VN."}, "notes": ["The spectrum is that of independent particles, without local fields or spin–orbit coupling. The free electrons' damping isn't calculated, but taken as 0.1 eV. The transitions between bands are smeared by 0.1 eV, and their lifetimes, which would smooth peaks and dips, are left out.", "A reflectance is a flat surface's at normal incidence, and the colour is that of its mirror reflection in daylight. They and ε are means over polarisations. The film is free-standing and has that mean ε, and the sunlight is AM1.5G. The sphere is far smaller than the wavelength, and a value for a range is a mean over photon energy. The dip is the lowest clear local minimum from 390 to 750 nm, and its place is only rough.", "The lowest plasmon is taken as the first energy at which ε₁ rises through zero with an ε₂ under 2, or under 5 if that zero is sharp. The strongest peak of energy loss can lie far higher. Over 8 eV ε₁ often grazes zero, so the plasmon can be many eV wide, and another zero could have counted. Its energy hasn't been tested against measurement."], "structure": {"cell": {"a": 4.487, "c": 3.162}, "sites": [["Ir", "2a", 0, 0, 0], ["O", "4f", 0.3086, 0.3086, 0]], "relaxed_in": "r²SCAN", "starting_structure": "a calculated one from the Open Quantum Materials Database"}, "values": {"unscreened_plasma_energy_of_free_electrons_eV": 3.91, "least_unscreened_plasma_energy_over_polarisations_eV": 3.19, "polarisation_of_plasmon_and_onset": "across c", "lowest_plasmon_eV": 8.73, "interband_onset_eV": null, "reflectance_percent": {"450 nm": 16, "550 nm": 13, "633 nm": 22, "650 nm": 24}, "permittivity_at_633_nm": {"ε1": 0.37, "ε2": 3.2}, "dip_in_reflectance": {"wavelength_nm": 520, "reflectance_percent": 12}, "interband_ε2": {"0.5 eV": 21, "0.75 eV": 14, "1 eV": 6.9, "1.25 eV": 6.7, "1.5 eV": 5.3, "2 eV": 2.9, "3 eV": 1.9, "5 eV": 4.8}, "colour_CIELAB": {"L*": 45, "a*": 15, "b*": -3, "C*": 15}, "sunlight_absorbed_by_an_opaque_piece_percent": 60, "daylight_through_a_10_nm_film_percent": 79, "width_of_hyperbolic_range_eV": 0.0, "absorption_of_a_small_sphere_in_water_um2_per_um3": {"400 to 700 nm": 13, "700 to 1350 nm": 21}, "mean_interband_ε2_from_800_to_2500_nm": 9.9}, "ground_state": {"method": "r²SCAN", "program": "dft", "energy_above_hull_meV_per_atom": 0, "magnetic_order": "none"}, "notes_on_the_results": {"notes": ["The free electrons' plasma energy is 3.91 eV (4.2 across c and 3.2 along c). The plasmon is given for light polarised across c, where the crystal conducts best. That polarisation's ε₁ first rises through zero at 1.79 eV, but with an ε₂ of 2.8 that is too damped to count as a plasmon. With such a loss a zero counts only if its width is under a fifth of its energy, and this one's width is 0.67 eV. The lowest zero that is sharp, or has little loss, is the plasmon at 8.73 eV.", "Up to 8 eV, the mean ε₂ of the transitions between bands has local peaks of 21 at 0.5 eV and 6.6 at 3.5 eV. For light polarised across c, the ε₂ of the transitions between bands is already over 1 at 0.3 eV, the lowest energy that is looked at, so no onset is given. A clear window, in which it stays under 1 just above the plasmon, is looked for only where the plasmon lies under 5 eV.", "At 633 nm, by axis, ε is 1.2 + 2.4i across c and −1.3 + 5.0i along c. Depending on the polarisation, it reflects 14% across c and 38% along c, a contrast of 24 points.", "Between 0.5 and 5 eV, a small sphere of it in water absorbs with its most prominent peak at 1.52 eV, where its cross-section for each volume is 30 μm² per μm³ and ε is −2.4 + 4.0i for the polarisation that absorbs most. The sphere's plasmon needs ε₁ near −3.5 and a small ε₂.", "From 1.80 eV to 2.17 eV, ε₁ is negative for one polarisation and positive for another, and that is the widest of several such stretches. But to count as hyperbolic it has to be larger in size than ε₂ in both, and no such range is 0.05 eV wide. Within that stretch it comes nearest at 1.90 eV, where ε is 0.80 + 2.5i across c and −1.7 + 5.5i along c.", "The remaining notes are on the crystal's structure and ground state.", "The crystal's relaxation began in space group Pnnm with 6 atoms in the primitive cell, and ended within 0.03 Å of the higher symmetry of space group P4_2/mnm."]}, "run_times": {"this_property": ["r²SCAN single point with independent-particle optics (6 atoms, 882 k-points, 441-point k-mesh for the optics, 62 bands, k·p interpolation between the k-points): 32 s on 4 vCPUs (AMD EPYC)."]}}